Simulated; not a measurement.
{"formula": "Cd2B2O5", "space_group": "P-1", "property": "point defect", "of": {"defect": "O vacancy", "site": ["O", "2i", 0.2713, 0.705, 0.0645]}, "method": {"name": "r²SCAN supercell at one k-point, searched from several starting structures in PBEsol, corrected for its size, and set against HSE06's band edges", "program": "VASP 6.6.1, with our DFT code for the band edges and the permittivity, and pydefect 0.10.1 for the correction", "known_error": "Seven anion vacancies' levels were 0.6 eV from measured ones on average; formation energies were 0.5 eV off for Schottky and Frenkel pairs, nearly all in halides, and a like calculation of neutral oxygen vacancies was 0.8 eV off."}, "notes": ["Charges from +2 to 0 were calculated, in a supercell of 90 atoms whose images lie 9.5 Å apart. There, at one mean-value k-point, away from Γ, VASP relaxed eight defect structures with PBEsol, and then, with r²SCAN, the best at each charge that the defect held. A relaxation stops, often at its first step in the second functional, once it is predicted to gain under 4 meV more in the first or 8 meV in the second, and that gain is counted. One that runs out of steps may have up to 50 meV left. The size correction (after Kumagai and Oba) uses a static permittivity of 7.3 to 11.0 by axis. Of three sites it is on the one that is lowest at a charge of +2, by 0.08 and 0.09 eV in PBEsol. Its other charges were started only there, and on another site its levels may differ. Of the five sites that O has, only three were calculated.", "The remaining notes are on the crystal's structure and ground state.", "The gap in r²SCAN is typically 20 to 30% too narrow, by our tests."], "caution": "Some of these results are doubtful; see the notes after them.", "values": {"host_band_gap_eV": 4.36, "stable_charges": [2, 0], "further_charges_may_be_stable": true, "transition_levels": [{"charges": "+2/0", "above_valence_band_eV": 2.58, "below_conduction_band_eV": 1.78}], "formation_energy_with_fermi_level_at_valence_band_top_eV": {"+2": -2.52, "+1": 0.3, "0": 2.65}, "formation_energy_with_fermi_level_in_mid_gap_eV": 1.84, "growth_for_these_energies": {"favours_the_defect": "most", "chemical_potentials_from_elements_at_0_K_eV": {"O": -2.68}, "in_equilibrium_with": ["elemental Cd", "solid CdB₄O₇ from the Materials Project"]}, "opposite_growth": {"chemical_potentials_from_elements_at_0_K_eV": {"O": -1.1}, "in_equilibrium_with": ["O₂ gas at 1000 K and 1 bar"], "adds_to_formation_energy_eV": 1.58}, "capture_of_a_carrier": {"charge_before": 0, "captures": "hole", "zero_phonon_line_eV": 2.35, "relaxation_energy_eV": 1.25, "mean_phonon_energy_meV": 60, "huang_rhys_factor": null, "classical_barrier_to_nonradiative_capture_eV": 0.24, "emission_peak_if_radiative_eV": 1.1, "emission_width_at_300_K_eV": 0.71}}, "structure": {"cell": {"a": 3.45, "b": 6.372, "c": 9.965, "alpha": 105.72, "beta": 90.78, "gamma": 91.82}, "sites": [["Cd", "2i", 0.2257, 0.3473, 0.0924], ["Cd", "2i", 0.2495, 0.7764, 0.6255], ["B", "2i", 0.3227, 0.8745, 0.1813], ["B", "2i", 0.3284, 0.3274, 0.656], ["O", "2i", 0.2007, 0.0802, 0.1981], ["O", "2i", 0.2569, 0.2922, 0.5177], ["O", "2i", 0.2713, 0.705, 0.0645], ["O", "2i", 0.2737, 0.524, 0.7495], ["O", "2i", 0.4767, 0.1527, 0.6999]], "relaxed_in": "r²SCAN", "starting_structure": "a measured one from the Crystallography Open Database"}, "ground_state": {"method": "r²SCAN", "program": "our DFT code", "energy_above_hull_meV_per_atom": 0, "magnetic_order": "none"}, "notes_on_the_results": {"notes": ["Aligned by the mean electrostatic potential, HSE06's valence-band top lies 0.82 eV below r²SCAN's, and its conduction-band bottom 0.38 eV above r²SCAN's, whose gap is 3.16 eV with the supercell's settings. Unless it is said below, a deep level stays put while those edges move, so its depth changes by that edge's shift.", "The level (+2/0) takes more than one electron at once (negative U), and there the charge +1 lies 0.23 eV higher.", "At a charge of +2, one O atom nearby moves 1.9 Å, into the empty site (so that the vacancy is then on that atom's site), and then has 1 B at 1.24 Å. At a charge of 0, its nearest B (at first 1.36 Å away) moves about 0.15 Å inwards.", "At a charge of 0 the defect can capture a hole from the valence-band top, which frees 2.35 eV. The atoms then move, by 7.2 amu^½ Å in mass-weighted distance, and give 1.25 eV to phonons, so the emission peaks at 1.10 eV. Of that relaxation, 0.35 eV is the correction for the cell's size, mostly for the ions' polarisation beyond it. The motion and its forces are only those within the cell. By the forces that set off that motion, the phonons' mean energy is 60 meV, and so the Huang–Rhys factor is 21. That makes the band 0.64 eV wide at half its height in the cold, and 0.71 eV at 300 K. The two states' parabolas cross 0.24 eV up, which is the classical barrier to capture without light. Any error in HSE06's gap passes into these energies. This capture is at the level (+1/0), 2.35 eV above the valence-band top and 2.01 eV below the conduction-band bottom. That isn't among the levels above, since the state at a charge of +1 misses being stable by 0.23 eV where it comes nearest. In that state, with one unpaired electron and 47% of the atoms' spin on one B and one O, one O atom nearby moves 1.2 Å, to lie between two empty sites, and then has 1 B at 1.29 Å. Stiff modes rule the phonons' mean energy, and far softer ones the atoms' motion, so that Huang–Rhys factor can't be trusted. The hole is taken from its band's edge, though by this method it first traps itself in this crystal, by 0.81 eV, which would lower the zero-phonon line by as much. In our tests in GaN, this method's emission peaks were 0.15 to 0.9 eV too low.", "No run was made at a negative charge, since the search stops where PBEsol shows no level of the defect's own for more electrons, so such a state isn't ruled out.", "O₂ is taken as no richer than at 1000 K and 1 bar, and all else is at 0 K. With the Fermi level less than 1.26 eV above the valence-band top its energy is below zero, so it would form until it had pushed the Fermi level back.", "At a charge of +2 the vacancy has moved from the site that is named to a neighbouring one, which may be of another kind. Only the nearest neighbours are listed, so longer bonds may be left out. HSE06 often makes so wide a gap too narrow, by a few tenths of an eV or, in the widest, by over 2 eV, so levels may lie further from one edge or both than is given, and one just inside the true gap may be missed. The edges' error also passes into the formation energies of charged states, and of those with a shallow or localised carrier."]}, "run_times": {"this_property": ["Our DFT code, r²SCAN single point (18 atoms, 48 k-points): 14 s on 4 vCPUs (Intel Xeon 6975P-C).", "Our DFT code, HSE06 single point with band energies (18 atoms, 30 k-points, bands at 1 k-point): 91 s on 16 vCPUs (Intel Xeon).", "Our DFT code, r²SCAN single point with band energies (18 atoms, 96 k-points, bands at 4 k-points): 32 s on 4 vCPUs (Intel Xeon 6975P-C).", "Our DFT code, r²SCAN DFPT Γ-point phonons, permittivity and Born charges with their ground state (18 atoms, 48 k-points, further k-points of its own for the field's response): 6 s on one H100 GPU.", "pydefect, finite-size charge corrections, 10 runs: 2 to 3 s each on 4 vCPUs (AMD EPYC), summing to 26 s.", "Its runs, timed or not, include those on the perfect crystal, and any on an element, but not those behind its hull of competing phases."]}}